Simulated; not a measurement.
{"material": "amorphous Ta₀.₉La₀.₁O₂.₄ on monolayer MoS₂", "family": "amorphous insulators on monolayer channels", "design": {"channel": "MoS2", "host": "Ta", "guest": "La", "share": 0.1, "nitrogen": 0}, "what": "one periodic stack of amorphous Ta₀.₉La₀.₁O₂.₄ and monolayer MoS₂, with two interfaces", "formula": "La3Mo12Ta27H8O76S24", "method": "A stack is periodic, with one perfect trigonal prismatic sheet of 12 formula units between the two faces of a film of the insulator. The film was melted and quenched alone by the learned potential PET-MAD, with every mass set to 25 u, and four hydrogens on each face, which extra anions balance (two H₂O in an oxide). Restraints kept it within 21 Å, the anions apart, and each hydrogen on an anion near its face. That potential, with D3's dispersion, laid the sheet on the film and set the stack's height. Then r²SCAN+rVV10 relaxed its atoms for up to about eight steps at Γ, and r²SCAN at one other k-point lined up the sheet and the film's middle by the potentials at their atoms. The insulator's edges are medians over 6 cells of the glass alone, which PET-MAD quenched and r²SCAN relaxed. They are from PBE0 with 1/ε∞ of exact exchange, in one snapshot of PET-MAD's zero-point and 300 K vibrations. The sheet is cut from the 2H crystal, as r²SCAN+rVV10 relaxes that. Its edges are the free sheet's in HSE06, each moved as spin–orbit coupling moves r²SCAN's. The code is our DFT code, but for the crystal, the spin–orbit shifts and the glass's ε∞, which are VASP's.", "check_against_measurements": {"summary": "This method failed its check, against 20 barriers for holes by photoemission on MoS₂ and WS₂ of one or more layers. A change of insulator was 1.31 eV off (root mean square), where 0.5 was allowed and predicting no change gives 1.28. The values were 1.0 eV off, and the worst, one each of TiO₂ and ZnO, 2.5 eV. Three changes of channel on silica were 0.95 eV off, against 0.57. Six conduction edges by internal photoemission were from 0.4 eV too low to 1.4 eV too high. These figures are from before hydrogen was tethered to the anions in the melt. The channel's gap, which the barrier for electrons subtracts, is unchecked, as are the density, the permittivity and the bonds.", "properties": {}}, "caveats": ["The barriers rest on the dipoles of the film's faces, which the potential and the assumed amount of hydrogen set, and the standard errors leave that out. The potential feels no long-range field, and nothing keeps a film unpolarised. So a stack's barriers are for the film's middle, between faces whose own can differ by 2 eV. An insulator that is grown on a sheet may meet it quite differently, and its screening of the sheet's gap isn't included.", "A stack has a gap if r²SCAN gives it over 0.3 eV at its one k-point. The others are averaged in, and the mean is unsound if they are the majority.", "By our own rule, a cell is partly crystallised if its cations' strongest Bragg peak is over half a perfect crystal's. Glassy ones have 0.15 to 0.4 of it, and some lie between.", "The hybrid's gaps of these glasses can miss those of real films by about 2 eV either way. Silica's is 9.9 eV against a measured 8.9 (Afanas'ev and Stesmans, 2000).", "The quick quench leaves defects in some films, such as molecules of water, or silicon with under four anions."], "this_stack": {"electron_barrier_ev": 1.182, "hole_barrier_ev": 2.3, "r2scan_gap_at_one_k_point_ev": 2.127}, "mean_of_all_stacks": {"electron_barrier_ev": 1.237, "hole_barrier_ev": 2.247, "percent_with_a_gap": 100.0}, "partly_crystallised": false, "strongest_bragg_peak_of_the_cations": 0.254, "closest_pair_across_without_hydrogen": {"atoms": "S–O", "angstrom": 2.92}, "hydrogens_on_no_anion": 0, "oxygens_with_two_or_more_hydrogens": 1, "quench_ps": 15.0, "structure_from_learned_potential": {"lattice_angstrom": [[11.0, 0.0, 0.0], [-5.5, 9.526, 0.0], [0.0, 0.0, 24.719]], "sites_fractional": [["Mo", 0.167, 0.6825, 0.0735], ["S", 0.8319, 0.3489, 0.0111], ["S", 0.8331, 0.3495, 0.1369], ["Mo", 0.3336, 0.0164, 0.0746], ["S", 0.9975, 0.6837, 0.0121], ["S", 1.0, 0.6824, 0.1363], ["Mo", 0.1672, 0.1836, 0.0745], ["S", 0.8333, 0.8496, 0.0113], ["S", 0.8322, 0.8494, 0.1372], ["Mo", 0.3327, 0.5156, 0.0739], ["S", 0.0003, 0.1828, 0.0111], ["S", 0.0002, 0.1845, 0.1364], ["Mo", 0.499, 0.8489, 0.0739], ["S", 0.1669, 0.516, 0.0107], ["S", 0.1663, 0.5163, 0.1366], ["Mo", 0.4985, 0.3482, 0.074], ["S", 0.1679, 0.0181, 0.0124], ["S", 0.1668, 0.0173, 0.1377], ["Mo", 0.6653, 0.6822, 0.074], ["S", 0.3327, 0.3489, 0.0112], ["S", 0.3332, 0.3502, 0.137], ["Mo", 0.8329, 0.0163, 0.074], ["S", 0.4991, 0.6824, 0.011], ["S", 0.4988, 0.6826, 0.1368], ["Mo", 0.6659, 0.1825, 0.0743], ["S", 0.333, 0.8501, 0.0109], ["S", 0.3327, 0.8484, 0.137], ["Mo", 0.8309, 0.5147, 0.074], ["S", 0.4998, 0.1823, 0.0114], ["S", 0.5001, 0.1833, 0.1374], ["Mo", 0.9999, 0.8509, 0.0748], ["S", 0.6646, 0.5149, 0.0111], ["S", 0.6641, 0.5151, 0.1365], ["Mo", 0.9999, 0.3499, 0.0736], ["S", 0.6658, 0.0162, 0.0114], ["S", 0.6657, 0.0157, 0.1369], ["O", 0.547, 0.1923, 0.575], ["Ta", 0.7855, 0.057, 0.6532], ["Ta", 0.9206, 0.8796, 0.5798], ["O", 0.7325, 0.7627, 0.4293], ["O", 0.8861, 0.4302, 0.521], ["O", 0.3219, 0.973, 0.4908], ["O", 0.6912, 0.4815, 0.4358], ["O", 0.7731, 0.6578, 0.7394], ["Ta", 0.8273, 0.595, 0.6752], ["O", 0.0085, 0.7208, 0.8058], ["O", 0.5818, 0.7147, 0.5247], ["O", 0.8225, 0.6847, 0.518], ["O", 0.2455, 0.4517, 0.7796], ["Ta", 0.9911, 0.459, 0.3507], ["O", 0.2021, 0.6709, 0.782], ["O", 0.2059, 0.5519, 0.3682], ["Ta", 0.4837, 0.9916, 0.7377], ["O", 0.1148, 0.3272, 0.5978], ["O", 0.2498, 0.9454, 0.3744], ["O", 0.9338, 0.0958, 0.2547], ["O", 0.9117, 0.4355, 0.4196], ["O", 0.0366, 0.7951, 0.58], ["Ta", 0.2135, 0.2115, 0.6064], ["O", 0.9576, 0.9691, 0.509], ["O", 0.4921, 0.1572, 0.6974], ["Ta", 0.9753, 0.6998, 0.8793], ["O", 0.0314, 0.6757, 0.686], ["O", 0.7759, 0.326, 0.3384], ["Ta", 0.1113, 0.3193, 0.7262], ["O", 0.0675, 0.5574, 0.5887], ["O", 0.5745, 0.4523, 0.5355], ["O", 0.2077, 0.2592, 0.6868], ["O", 0.8148, 0.7364, 0.6363], ["Ta", 0.3117, 0.1339, 0.3616], ["O", 0.7922, 0.4996, 0.6041], ["Ta", 0.3781, 0.0017, 0.5593], ["Ta", 0.6332, 0.5844, 0.4789], ["Ta", 0.3257, 0.4729, 0.3834], ["O", 0.1237, 0.8481, 0.2574], ["O", 0.8139, 0.9437, 0.7078], ["La", 0.2732, 0.7756, 0.4213], ["Ta", 0.9723, 0.7031, 0.2938], ["O", 0.6871, 0.1695, 0.4474], ["O", 0.9309, 0.0726, 0.4157], ["O", 0.063, 0.6111, 0.9011], ["O", 0.3611, 0.6354, 0.618], ["O", 0.1857, 0.3565, 0.4367], ["La", 0.9965, 0.853, 0.418], ["O", 0.8168, 0.4209, 0.7207], ["Ta", 0.9675, 0.342, 0.5652], ["O", 0.5309, 0.94, 0.5415], ["O", 0.6207, 0.1478, 0.7787], ["Ta", 0.5831, 0.3654, 0.5996], ["O", 0.0116, 0.2935, 0.3388], ["O", 0.8829, 0.7751, 0.3369], ["O", 0.4646, 0.5332, 0.4389], ["O", 0.0443, 0.6718, 0.3644], ["Ta", 0.9506, 0.1015, 0.3314], ["Ta", 0.0936, 0.1792, 0.4677], ["O", 0.7728, 0.9442, 0.5926], ["Ta", 0.3508, 0.6421, 0.8047], ["O", 0.5276, 0.6291, 0.8141], ["O", 0.605, 0.9962, 0.6763], ["O", 0.066, 0.7104, 0.4759], ["Ta", 0.6312, 0.7907, 0.3732], ["O", 0.8167, 0.6208, 0.2442], ["O", 0.3155, 0.6461, 0.8776], ["O", 0.2983, 0.8139, 0.5872], ["Ta", 0.1514, 0.7976, 0.7489], ["O", 0.4111, 0.1225, 0.8797], ["O", 0.0929, 0.0632, 0.3356], ["O", 0.9822, 0.5294, 0.2816], ["Ta", 0.2084, 0.6537, 0.6449], ["O", 0.4985, 0.2261, 0.3864], ["La", 0.735, 0.009, 0.4876], ["Ta", 0.7039, 0.317, 0.4074], ["O", 0.4759, 0.8298, 0.7727], ["O", 0.0301, 0.1519, 0.7787], ["O", 0.957, 0.2256, 0.5074], ["O", 0.1476, 0.4959, 0.6897], ["O", 0.4832, 0.6335, 0.3404], ["O", 0.197, 0.1126, 0.4297], ["O", 0.0705, 0.886, 0.9056], ["Ta", 0.4342, 0.7394, 0.5508], ["O", 0.8119, 0.2096, 0.6021], ["O", 0.8254, 0.8361, 0.8179], ["O", 0.6197, 0.4306, 0.6773], ["Ta", 0.6901, 0.6215, 0.8091], ["Ta", 0.9578, 0.625, 0.5353], ["O", 0.273, 0.0702, 0.5954], ["O", 0.9277, 0.2173, 0.6944], ["O", 0.3353, 0.1174, 0.2846], ["Ta", 0.9338, 0.9601, 0.7627], ["O", 0.4059, 0.3446, 0.6147], ["O", 0.7726, 0.5991, 0.8747], ["O", 0.5387, 0.8555, 0.4145], ["O", 0.0661, 0.9194, 0.7359], ["O", 0.6041, 0.4209, 0.7923], ["O", 0.3182, 0.326, 0.347], ["O", 0.2069, 0.2204, 0.5303], ["O", 0.3143, 0.9603, 0.7755], ["O", 0.3097, 0.6611, 0.4969], ["O", 0.0309, 0.038, 0.6216], ["O", 0.2974, 0.8203, 0.6925], ["O", 0.75, 0.9485, 0.3331], ["Ta", 0.6316, 0.3112, 0.7398], ["H", 0.1974, 0.9445, 0.2658], ["H", 0.794, 0.5324, 0.2281], ["H", 0.8616, 0.0881, 0.2308], ["H", 0.3385, 0.186, 0.2596], ["H", 0.2244, 0.6339, 0.8911], ["H", 0.508, 0.1645, 0.8693], ["H", 0.3613, 0.0602, 0.8501], ["H", 0.0406, 0.9543, 0.9074]]}, "structure_after_r2scan": {"lattice_angstrom": [[11.0, 0.0, 0.0], [-5.5, 9.526, 0.0], [0.0, 0.0, 24.719]], "sites_fractional": [["Mo", 0.141, 0.7091, 0.0706], ["S", 0.8071, 0.3754, 0.0081], ["S", 0.8071, 0.3767, 0.1347], ["Mo", 0.3073, 0.0424, 0.0715], ["S", 0.9718, 0.7086, 0.0077], ["S", 0.9738, 0.7089, 0.1336], ["Mo", 0.1408, 0.2101, 0.0725], ["S", 0.8071, 0.8763, 0.0081], ["S", 0.808, 0.8761, 0.1349], ["Mo", 0.308, 0.5428, 0.0723], ["S", 0.9746, 0.2098, 0.0087], ["S", 0.973, 0.2103, 0.1347], ["Mo", 0.4736, 0.8758, 0.0715], ["S", 0.1426, 0.5415, 0.0089], ["S", 0.1407, 0.5438, 0.1349], ["Mo", 0.4736, 0.3756, 0.0718], ["S", 0.1415, 0.0458, 0.0092], ["S", 0.1405, 0.0421, 0.1351], ["Mo", 0.6409, 0.7096, 0.0717], ["S", 0.3071, 0.3759, 0.0089], ["S", 0.308, 0.3762, 0.1356], ["Mo", 0.8072, 0.0426, 0.0715], ["S", 0.4741, 0.7089, 0.0086], ["S", 0.4749, 0.7103, 0.1351], ["Mo", 0.6407, 0.2094, 0.0716], ["S", 0.3079, 0.8765, 0.0078], ["S", 0.3062, 0.875, 0.1345], ["Mo", 0.806, 0.5418, 0.0711], ["S", 0.4741, 0.2094, 0.0085], ["S", 0.4738, 0.2087, 0.135], ["Mo", 0.9739, 0.8767, 0.0713], ["S", 0.6387, 0.5419, 0.0083], ["S", 0.6404, 0.5424, 0.1345], ["Mo", 0.9742, 0.3768, 0.0716], ["S", 0.6405, 0.0426, 0.0084], ["S", 0.6403, 0.0424, 0.1347], ["O", 0.561, 0.1821, 0.5765], ["Ta", 0.7973, 0.0469, 0.6537], ["Ta", 0.9365, 0.8744, 0.5804], ["O", 0.746, 0.7577, 0.435], ["O", 0.9052, 0.4248, 0.5208], ["O", 0.3343, 0.9737, 0.4926], ["O", 0.6929, 0.4652, 0.4354], ["O", 0.7871, 0.6492, 0.7401], ["Ta", 0.8397, 0.5859, 0.6755], ["O", 0.022, 0.7176, 0.8086], ["O", 0.5933, 0.6999, 0.5277], ["O", 0.8406, 0.6713, 0.5147], ["O", 0.2557, 0.442, 0.7816], ["Ta", 0.0002, 0.4556, 0.3512], ["O", 0.2133, 0.6611, 0.7838], ["O", 0.2137, 0.5518, 0.3697], ["Ta", 0.4953, 0.9814, 0.7391], ["O", 0.1308, 0.3239, 0.5985], ["O", 0.2524, 0.9319, 0.3768], ["O", 0.9535, 0.0924, 0.255], ["O", 0.9164, 0.4196, 0.4195], ["O", 0.0525, 0.7905, 0.579], ["Ta", 0.2276, 0.2077, 0.6075], ["O", 0.9714, 0.9591, 0.5092], ["O", 0.5022, 0.1468, 0.6991], ["Ta", 0.9891, 0.7033, 0.8831], ["O", 0.0433, 0.6668, 0.6878], ["O", 0.7823, 0.3259, 0.3364], ["Ta", 0.1232, 0.3099, 0.7282], ["O", 0.0825, 0.5512, 0.5897], ["O", 0.5927, 0.4458, 0.537], ["O", 0.2212, 0.2527, 0.6879], ["O", 0.8304, 0.7279, 0.636], ["Ta", 0.313, 0.1218, 0.3621], ["O", 0.8068, 0.4887, 0.6053], ["Ta", 0.3902, 0.9952, 0.5615], ["Ta", 0.6448, 0.5765, 0.4792], ["Ta", 0.3363, 0.4709, 0.3831], ["O", 0.0691, 0.831, 0.2597], ["O", 0.8272, 0.9341, 0.7075], ["La", 0.3234, 0.7993, 0.4275], ["Ta", 0.9332, 0.676, 0.297], ["O", 0.6894, 0.1531, 0.4431], ["O", 0.9426, 0.0696, 0.4169], ["O", 0.0753, 0.6127, 0.9035], ["O", 0.3739, 0.6272, 0.6202], ["O", 0.1967, 0.3543, 0.4382], ["La", 0.0054, 0.8448, 0.4215], ["O", 0.8292, 0.4096, 0.7205], ["Ta", 0.9791, 0.3336, 0.5667], ["O", 0.5361, 0.9247, 0.5356], ["O", 0.6345, 0.1379, 0.779], ["Ta", 0.5977, 0.3568, 0.6006], ["O", 0.015, 0.2878, 0.3387], ["O", 0.8262, 0.7437, 0.339], ["O", 0.4756, 0.5235, 0.4386], ["O", 0.005, 0.6573, 0.3663], ["Ta", 0.9559, 0.0937, 0.3318], ["Ta", 0.1051, 0.1775, 0.4685], ["O", 0.7849, 0.9353, 0.5927], ["Ta", 0.3614, 0.6319, 0.8071], ["O", 0.5394, 0.6192, 0.8149], ["O", 0.6163, 0.9857, 0.6765], ["O", 0.0918, 0.7073, 0.4752], ["Ta", 0.661, 0.772, 0.3675], ["O", 0.7782, 0.5707, 0.2499], ["O", 0.3258, 0.6364, 0.8799], ["O", 0.3143, 0.8077, 0.5891], ["Ta", 0.1616, 0.788, 0.7511], ["O", 0.3728, 0.1278, 0.8763], ["O", 0.0881, 0.0398, 0.3384], ["O", 0.9905, 0.5332, 0.2831], ["Ta", 0.2218, 0.6449, 0.6469], ["O", 0.5009, 0.2117, 0.3842], ["La", 0.7433, 0.9906, 0.4831], ["Ta", 0.7092, 0.3057, 0.4057], ["O", 0.4863, 0.8204, 0.7749], ["O", 0.0412, 0.1414, 0.7795], ["O", 0.9647, 0.2116, 0.5103], ["O", 0.1593, 0.4867, 0.6912], ["O", 0.4958, 0.6204, 0.3389], ["O", 0.2059, 0.1064, 0.4304], ["O", 0.097, 0.8925, 0.9031], ["Ta", 0.4467, 0.728, 0.5522], ["O", 0.8247, 0.2043, 0.6049], ["O", 0.8372, 0.8279, 0.8183], ["O", 0.6326, 0.4224, 0.6783], ["Ta", 0.7034, 0.6142, 0.8105], ["Ta", 0.9796, 0.6204, 0.5338], ["O", 0.2864, 0.0642, 0.5973], ["O", 0.941, 0.2066, 0.6951], ["O", 0.3272, 0.1004, 0.2848], ["Ta", 0.9463, 0.9503, 0.763], ["O", 0.4202, 0.3384, 0.6149], ["O", 0.7858, 0.5971, 0.8763], ["O", 0.564, 0.8375, 0.4122], ["O", 0.0797, 0.9116, 0.736], ["O", 0.6204, 0.4124, 0.7939], ["O", 0.3176, 0.3149, 0.3494], ["O", 0.2172, 0.213, 0.5313], ["O", 0.3266, 0.9499, 0.7772], ["O", 0.3228, 0.6485, 0.4982], ["O", 0.0444, 0.0327, 0.6222], ["O", 0.3094, 0.8114, 0.6941], ["O", 0.759, 0.9478, 0.3326], ["Ta", 0.6451, 0.3019, 0.741], ["H", 0.15, 0.9231, 0.2679], ["H", 0.7515, 0.4784, 0.2369], ["H", 0.8981, 0.1082, 0.2289], ["H", 0.3351, 0.1672, 0.258], ["H", 0.235, 0.6265, 0.8926], ["H", 0.4734, 0.1853, 0.8735], ["H", 0.3488, 0.0624, 0.8468], ["H", 0.1041, 0.9829, 0.9039]]}, "definitions": "The barrier for holes is the channel's valence edge less the insulator's, and that for electrons is the insulator's conduction edge less the channel's. By our own rule, the glass's valence edge passes over one filled level for every 20 anions, which in oxides usually puts it 0.2 to 0.7 eV under the highest, and with nitrogen can put it further. Its conduction edge passes over up to as many empty levels that are spread over fewer than ten atoms.", "run_times": ["r²SCAN and HSE06 on the channel in our DFT code, 2 runs (3 to 12 atoms): 8 to 30 s each on 16 vCPUs (AMD EPYC, Intel Xeon).", "melt, quench and vibrations of the glass with PET-MAD, 6 runs (102 atoms): 1,970 to 2,643 s each on 4 vCPUs (AMD EPYC).", "r²SCAN relaxation of the glass in our DFT code, 6 runs (102 atoms): 142 to 890 s each on 16 vCPUs (AMD EPYC, Intel Xeon).", "levels of the glass in our DFT code, once with HSE06 and twice with dielectric-dependent PBE0, 6 runs (102 atoms): 246 to 553 s each on 16 vCPUs (AMD EPYC).", "melt and quench of the film with PET-MAD, 16 runs (114 atoms): 677 to 2,527 s each on 4 vCPUs (AMD EPYC, Intel Xeon).", "relaxation of the sheet on the film with PET-MAD and D3, 16 runs (150 atoms): 354 to 750 s each on 4 vCPUs (AMD EPYC).", "r²SCAN+rVV10 relaxation of the stack in our DFT code, 16 runs (150 atoms): 63 to 152 s each on 16 vCPUs (AMD EPYC, Intel Xeon)."]}